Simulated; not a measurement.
{"formula": "C16H13BrOS", "space_group": "Cc", "property": "refractive index and optical absorption", "method": {"name": "r²SCAN+rVV10 by independent particles, moved to HSE06's gap, without excitons, local fields, phonons or spin–orbit coupling", "program": "dft", "known_error": "In our tests on three crystals of molecules or rare-gas atoms the refractive index was 6 to 9% too high, partly because their relaxed cells are denser than the measured ones."}, "notes": ["Local fields, which are strong in a molecule or a molecular ion, would lower the index most along its bonds, and can halve the birefringence, though they hardly changed a carbonate's.", "The onsets rest on HSE06's gap, which is too narrow in such crystals, and leave out excitons, which lower a real edge and so take back much of that error, or reverse it. In our two tests, that gap lay 0.3 and 0.4 eV above the measured edge of absorption."], "caution": "The crystal's structure or ground state is in some doubt; see the notes after the results.", "values": {"refractive_index_at_long_wavelengths": 1.97, "electronic_permittivity": 3.89, "refractive_index_at_589_nm": 2.17, "refractive_index_at_589_nm_by_polarisation": {"along b": 1.64, "at 14° from c": 1.96, "at 14° from a": 2.77}, "birefringence_at_long_wavelengths": 0.734, "birefringence_at_589_nm": 1.129, "abbe_number": null, "onset_of_direct_absorption_at_1_per_μm_eV": 2.72, "onset_above_band_gap_eV": 0.22, "onset_of_direct_absorption_at_10_per_μm_eV": 2.89, "direct_absorption_at_589_nm_per_μm": 0, "efficiency_of_an_ideal_solar_cell_0.5_μm_thick_by_direct_absorption_percent": 8.2}, "structure": {"cell": {"a": 33.617, "b": 6.817, "c": 5.784, "beta": 90.05}, "sites": [["C", "4a", 0, 0.17, 0], ["C", "4a", 0.006, 0.3305, 0.4377], ["C", "4a", 0.0369, 0.1906, 0.1013], ["C", "4a", 0.0407, 0.2695, 0.325], ["C", "4a", 0.0779, 0.2782, 0.45], ["C", "4a", 0.1145, 0.2325, 0.3707], ["C", "4a", 0.1484, 0.2314, 0.5297], ["C", "4a", 0.1891, 0.2364, 0.4283], ["C", "4a", 0.1962, 0.311, 0.2074], ["C", "4a", 0.2213, 0.1753, 0.5635], ["C", "4a", 0.2348, 0.328, 0.1243], ["C", "4a", 0.26, 0.1876, 0.4814], ["C", "4a", 0.266, 0.2653, 0.2621], ["C", "4a", 0.3846, 0.221, 0.6835], ["C", "4a", 0.4654, 0.2704, 0.6166], ["C", "4a", 0.4688, 0.1885, 0.8372], ["H", "4a", 0.0083, 0.3932, 0.6093], ["H", "4a", 0.0631, 0.1406, 0.0084], ["H", "4a", 0.0758, 0.3228, 0.6304], ["H", "4a", 0.1196, 0.1942, 0.1911], ["H", "4a", 0.1718, 0.3574, 0.0975], ["H", "4a", 0.2154, 0.117, 0.7343], ["H", "4a", 0.2403, 0.3888, 0.9546], ["H", "4a", 0.2848, 0.1383, 0.5859], ["H", "4a", 0.3554, 0.2477, 0.6078], ["H", "4a", 0.3881, 0.0648, 0.7197], ["H", "4a", 0.3877, 0.3072, 0.8415], ["H", "4a", 0.4429, 0.14, 0.9324], ["H", "4a", 0.4975, 0.3953, 0.3298], ["O", "4a", 0.1443, 0.2276, 0.7414], ["S", "4a", 0.4201, 0.3046, 0.473], ["Br", "4a", 0.3185, 0.2847, 0.1416]], "relaxed_in": "r²SCAN+rVV10", "starting_structure": "a measured one from the Crystallography Open Database"}, "ground_state": {"method": "r²SCAN+rVV10", "program": "dft", "energy_above_hull_meV_per_atom": 190, "magnetic_order": "none"}, "notes_on_the_results": {"notes": ["Every transition is moved up by 0.64 eV, which makes the least direct gap 2.50 eV, as in HSE06. That is also its band gap.", "The transition across r²SCAN+rVV10's least direct gap, at Γ, is forbidden or nearly so: its Kane energy 2|p|²/m is under 0.01 eV. The first transition at that point whose mean Kane energy is 1 eV or more lies 0.51 eV higher.", "Some polarisation reaches 1 per μm at 2.64 eV, and at 3.80 eV all of them do, a spread of 1.16 eV. The first polarisation lies at 17° from a and the last along b, 90° apart. In between, the strongest absorption falls back to 1.2 per μm, at 3.73 eV.", "Up to 9 eV, the mean ε₂, smoothed by 0.1 eV, has 5 peaks, of which the lowest in energy and the most prominent are 9.7 at 3.0 eV, 3.2 at 4.2 eV, 4.1 at 5.9 eV and 2.4 at 8.7 eV.", "The mean index rises by 0.3387 from 656 to 486 nm, for an Abbe number of 3.5, which doesn't count, since the crystal absorbs at or near those wavelengths.", "Sunlight (AM1.5G) offers 6.2 mA/cm² above the band gap of 2.50 eV, of which a film 500 nm thick on a mirror, with no reflection at its front, absorbs 4.1. With only the radiative loss of a perfect absorber with that gap, a film's efficiency would be 8.2%.", "The remaining notes are on the crystal's structure and ground state.", "In our tests on crystals of molecules, so narrow a gap in r²SCAN+rVV10 was typically 25 to 40% narrower than HSE06's, which may itself be too narrow."]}, "run_times": {"this_property": ["HSE06 single point with band energies (64 atoms, 20 k-points, bands at 4 k-points): 30 s on 32 vCPUs (AMD EPYC).", "r²SCAN+rVV10 single point with independent-particle optics (64 atoms, 30 k-points, 254 bands, k·p interpolation between the k-points): 69 s on 16 vCPUs (AMD EPYC).", "r²SCAN+rVV10 single point with independent-particle optics (64 atoms, 30 k-points, 1 k-point for the optics, 84 empty bands): 73 s on 16 vCPUs (Intel Xeon).", "Together these used 54 vCPU-minutes."]}}